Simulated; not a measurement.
{"formula": "FeHC5O4", "space_group": "C2/m", "property": "relaxed structure and formation energy", "method": {"name": "r²SCAN", "program": "dft", "known_error": "On oxides and halides in our tests, it missed measured formation enthalpies by 0.07 eV per atom and volumes by 1% on average. Its competing phases and elements may have used one too. Put on one zero, their energies agreed within 0.13 meV per atom in nine of ten, but about one magnetic run in fifty ended in another state."}, "notes": ["A learned potential took the relaxation's first steps, and DFT finished it. No distortion of lower symmetry was looked for, except any that an order of spins or orbitals brings, so the crystal may be unstable against one.", "The hull is built from a list of measured and predicted phases of these elements, in the same method. Most of those were relaxed by a learned potential and then loosely by DFT, which in a few left the potential's cell as it was.", "In our tests the cohesive energies of 22 transition metals missed by 0.4 eV per atom on average, and a compound carries its elements' errors in proportion.", "An organic compound can lie far above the hull and still keep, since its bonds change only over high barriers.", "A label such as C1 counts that element's sites, in the structure's order.", "Our list of phases has no other structure of this formula, so none was compared.", "Without a U, r²SCAN can turn an insulating oxide or halide with moments into a metal.", "r²SCAN can give a metal moments that are too large, or that the real one lacks, and can choose the wrong order."], "caution": "Some of these results are doubtful; see the notes after them.", "structure": {"cell": {"a": 6.183, "b": 17.401, "c": 4.611, "beta": 116.25}, "sites": [["Fe", "4g", 0, 0.2092, 0], ["H", "4i", 0.1908, 0, 0.4371], ["C", "4i", 0.3288, 0, 0.6844], ["C", "8j", 0.0893, 0.4297, 0.1618], ["C", "8j", 0.2122, 0.3603, 0.3504], ["O", "8j", 0.201, 0.135, 0.347], ["O", "8j", 0.2384, 0.3004, 0.2065]], "relaxed_in": "r²SCAN", "before_relaxation": {"source": "a measured one from the Crystallography Open Database", "space_group": "C2/m", "cell": {"a": 6.238, "b": 17.589, "c": 4.604, "beta": 115.86}, "sites": [["Fe", "4g", 0, 0.2094, 0], ["H", "4i", 0.2076, 0, 0.476], ["C", "4i", 0.325, 0, 0.688], ["C", "8j", 0.0905, 0.4302, 0.1594], ["C", "8j", 0.2118, 0.3609, 0.3512], ["O", "8j", 0.2073, 0.1335, 0.3486], ["O", "8j", 0.2377, 0.3015, 0.2076]]}}, "values": {"formation_energy_eV_per_atom": -0.732, "energy_above_hull_meV_per_atom": 166, "cohesive_energy_eV_per_atom": 5.86, "band_gap_eV": 0.0, "states_at_fermi_level_per_eV_per_atom": 0.05, "unenhanced_sommerfeld_coefficient_mJ_per_K2_per_mol_of_atoms": 0.12, "density_g_per_cm3": 2.7, "volume_Å3_per_atom": 10.11, "magnetic_order": "ferromagnetic", "kind_of_order_is_decided_in_this_method": false, "net_moment_μB_per_formula_unit": 4.0, "dimensions_of_bonding": 3, "is_polar": false, "nearest_neighbours_Å": {"H–C": 1.08, "C–O": 1.26, "C–C": 1.39, "Fe–O": 2.0}, "neighbours": {"Fe": "6 O (2 at 2.00, 2 at 2.09 and 2 at 2.22 Å)", "H": "1 C at 1.08 Å", "C1": "1 H at 1.08 Å and 2 C at 1.39 Å (C–C–C 123°)", "C2": "3 C (1 at 1.39, 1 at 1.41 and 1 at 1.49 Å)", "C3": "2 O at 1.26 and 1.28 Å (123° apart) and 1 C at 1.49 Å", "O1": "1 C at 1.26 Å and 1 Fe at 2.00 Å (C–O–Fe 131°)", "O2": "1 C at 1.28 Å and 2 Fe at 2.09 and 2.22 Å"}, "shortest_distances_of_other_pairs_Å": {"Fe–Fe": 3.4}, "lowest_mixture_of_other_formulas": [{"formula": "C", "share_of_atoms": 0.364}, {"formula": "CO2", "space_group": "Pa-3", "share_of_atoms": 0.273, "formation_energy_eV_per_atom": -1.365, "structure_is_from": "the Materials Project"}, {"formula": "Fe2O3", "space_group": "R-3c", "share_of_atoms": 0.227, "formation_energy_eV_per_atom": -1.688, "structure_is_from": "the Materials Project"}, {"formula": "H2O", "space_group": "Cmc2_1", "share_of_atoms": 0.136, "formation_energy_eV_per_atom": -1.045, "structure_is_from": "the Materials Project"}], "energy_above_that_mixture_meV_per_atom": 166}, "measured": ["Measured at an unlisted temperature: a = 6.238 Å, b = 17.589 Å, c = 4.604 Å and β = 115.86° (Sanselme et al., Chemical communications (Cambridge, England), 2002; COD 7125569). The relaxed volume is 2.1% smaller. In the measured cell, the relaxed fractional coordinates put every atom but H within 0.05 Å of its measured place, and every H within 0.17 Å. A measured place of H is often rough, above all where it was found with X-rays, which hardly see H and put it too near the atom that it is bonded to.", "Measured: volume 10.33 Å³/atom (293 K, diffraction)."], "notes_on_the_results": {"notes": ["The states at the Fermi level are averaged over about 0.1 eV. Its bands overlap so little that this average may be what gives it most of them, so they and the Sommerfeld coefficient are only rough.", "Opposed spins lay about as low or lower in the rougher runs, and that order may not have been relaxed in the structure by which parallel spins then gained, so the kind of order isn't decided.", "Through its 6 O, Fe shares edges with 2 Fe. That count leaves out C.", "The formation energy is relative to ferromagnetic bcc Fe, H₂ molecules, graphite and O₂ molecules.", "The relaxed crystal is itself among the listed phases, and the Materials Project or the COD lists a sample in its space group.", "A distortion to a lower symmetry strains the crystal by up to 0.2% and shifts atoms by up to 0.05 Å, which is averaged out in the structure that is given. Before that averaging, Fe has 6 O at 2.00 to 2.27 Å.", "Any gap is under 0.05 eV, as the valence and conduction bands touch or nearly do. They are at most 0.01 eV apart."]}, "run_times": {"relaxation_and_ground_state": ["The learned potential PET-OMat, first guess at the structure, which DFT may not use (22 atoms): 16 s on 4 vCPUs (AMD EPYC).", "r²SCAN single point (22 atoms, 40 k-points, spin-polarised): 35 s on 4 vCPUs (AMD EPYC).", "r²SCAN relaxation, 6 runs (spin-polarised): from 23 s (22 atoms, 80 k-points, 8 steps) to 2.2 min (44 atoms, 96 k-points, 6 steps) on 16 vCPUs (AMD EPYC), summing to 6.2 min.", "r²SCAN single point, 28 runs: from 8 s (22 atoms, 120 k-points, light settings) to 2.5 min (44 atoms, 220 k-points, spin-polarised) on 16 vCPUs (AMD EPYC), summing to 15 min.", "r²SCAN single point with band energies, 4 runs (22 atoms, 440 k-points, spin-polarised): from 59 s (bands at 15 k-points) to 88 s (bands at 591 k-points) on 16 vCPUs (AMD EPYC), summing to 4.8 min.", "Together these used 7.1 vCPU-hours."]}}